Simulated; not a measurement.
{"series": "Hyperfine couplings: oxygen vacancies in amorphous In–Zn oxide (In:Zn = 5:1)", "what_changes": "the site", "about": "These values are gathered from the members' own records, and the series may have further members that aren't given here. A pair of members is compared in the methods that have both. The methods disagree on it if two put it in opposite orders, each by more than any stated margin, and it's otherwise too close to tell if one is within that margin. Signs are counted likewise. A percentage is null where the mean size is within the margin. Agreement between methods doesn't show that they're right.", "quantities": [{"quantity": "the standard deviation of the whole ESR pattern at charge +1, in mT", "methods_and_checks": ["Plane-wave PAW DFT in VASP 6.6.1, with the potentials In_d, Ga_d_GW, Zn, O and H, at 450 eV, in a periodic amorphous cell of about 72 metal atoms, made self-consistent at the one k-point (¼, ¼, ¼). Each run begins with a rough one in PBEsol, which in a charged cell gives a BRMIX warning, as it starts from neutral atoms. Every run is a single point at a structure that r²SCAN relaxed in our DFT code, in a cell that a learned potential had quenched. A defect's structure is a minimum from a search about one site. It needn't be the lowest there, nor its charge the stable one. The cell has one defect for about 100 O, and a uniform background cancels any charge. Its O are matched to the perfect film's by the least movement, which also names any vacant site, and a distance from the defect is from the nearest of that site and its H. r²SCAN and LAK are meta-GGAs, and HSE06 is a screened hybrid. A hyperfine coupling, as ESR or ENDOR sees it, is between the cell's one unpaired electron and a nucleus, with the atoms at rest, scalar relativity and no spin–orbit coupling. It has an isotropic (Fermi contact) part and a dipolar one, and its principal values include both. The core's polarisation is included for O, and left out for the metals. The nuclear g-factors are 5.586 for ¹H, −0.758 for ¹⁷O, 1.231 for ¹¹⁵In, 1.344 for ⁶⁹Ga and 0.350 for ⁶⁷Zn, from PySCF's table. An atom's spin is that within its own sphere, so the atoms' spins add up to less than one, and H's small sphere holds only about 37% of a neutral H atom's. The spread is the share of the atoms over which the spin lies, by the participation ratio of their spins' sizes. The pattern's standard deviation is that in field of all the ESR lines together, resolved splittings included, from the couplings of all the cell's In, Ga and H, taken as those isotopes, over all directions, at a g of 2 and in a much greater field. It isn't one line's width, and where one nucleus gives most of it, ESR may see separate lines. In, Ga and Zn count as bonded to O within 2.65, 2.35 and 2.5 Å, and to H within 2.45, 2.2 and 2.25, and H to O within 1.3. Such a form is almost never the stable one, and many sites have none. Of about 2,100, 99% lay over the mean of the two neighbouring charges in HSE06, and a neutral H atom by 1.7 to 3.2 eV. In eight small radicals in r²SCAN, each element's largest principal values were on average within 3% of those of PySCF with all electrons. In another, whose spin lies in a p orbital of O, r²SCAN's isotropic part there was 50% too large, and HSE06's 4%. At a Zn with spin in its d shell, the core's term that is left out can exceed the isotropic coupling. In six defects' cells in r²SCAN, four k-points moved the largest isotropic coupling by at most 3%, though in three the gap closed, so a larger cell, which wasn't tried, might not hold the electron so. LAK's and HSE06's values are at r²SCAN's structure, and would differ at their own. No second code has repeated a film. Against the largest principal values at ten nuclei, of interstitial Zn in ZnSe, H in CaF₂, muonium in MgO and the radicals ZnH, GaO and InO, HSE06's median miss was 5%, with eight within 30%, which passes our bars of 15% and three quarters. r²SCAN's was 5%, and LAK's 6%. But the only Ga and In among them, in GaO and InO, were 46 and 68% too small in HSE06, 30 and 44% in r²SCAN, and 10 and 12% in LAK. We found no measured coupling of a vacancy, or in a film."], "members": [{"member": "cell 1, site 137", "note": "Its form is shallow in r²SCAN, and may ionise in a larger cell.", "r²SCAN": 355.2, "LAK": 382.0, "HSE06": 391.9}, {"member": "cell 1, site 140", "note": "Its form is shallow in r²SCAN, and may ionise in a larger cell.", "r²SCAN": 401.7, "LAK": 427.6, "HSE06": 444.6}, {"member": "cell 2, site 136", "note": "Its form is shallow in r²SCAN, and may ionise in a larger cell.", "r²SCAN": 310.8, "LAK": 323.9, "HSE06": 345.2}, {"member": "cell 2, site 88", "r²SCAN": 344.6, "LAK": 357.0, "HSE06": 373.7}, {"member": "cell 3, site 108", "note": "Its form is shallow in r²SCAN, and may ionise in a larger cell.", "r²SCAN": 177.6, "LAK": 170.8, "HSE06": 193.1}, {"member": "cell 4, site 150", "r²SCAN": 263.1, "LAK": 270.6, "HSE06": 282.5}, {"member": "cell 5, site 113", "note": "Its form is shallow in r²SCAN, and may ionise in a larger cell.", "r²SCAN": 285.0, "LAK": 303.1, "HSE06": 320.3}, {"member": "cell 6, site 100", "note": "Its form is shallow in r²SCAN, and may ionise in a larger cell. Its form is a separate and much higher structure.", "r²SCAN": 185.3, "LAK": 194.2, "HSE06": 205.2}, {"member": "cell 6, site 158", "note": "Its form is shallow in r²SCAN, and may ionise in a larger cell.", "r²SCAN": 213.1, "LAK": 211.4, "HSE06": 240.3}, {"member": "cell 7, site 123", "note": "Its form is shallow in r²SCAN, and may ionise in a larger cell.", "r²SCAN": 414.5, "LAK": 437.7, "HSE06": 463.2}], "agreement": {"margin": 1.0, "all methods": {"on_each_member's_sign": {"agree": 10, "disagree": 0}, "on_each_pair's_order": {"agree": 45, "disagree": 0}}, "LAK against r²SCAN": {"on_each_member's_sign": {"agree": 10, "disagree": 0}, "on_each_pair's_order": {"agree": 45, "disagree": 0}, "mean_difference": 12.7, "mean_absolute_difference_as_percent_of_the_mean_size": 4.9, "mean_absolute_difference_in_changes_between_members_as_percent_of_their_mean_size": 13.0}, "HSE06 against r²SCAN": {"on_each_member's_sign": {"agree": 10, "disagree": 0}, "on_each_pair's_order": {"agree": 45, "disagree": 0}, "mean_difference": 30.9, "mean_absolute_difference_as_percent_of_the_mean_size": 10.5, "mean_absolute_difference_in_changes_between_members_as_percent_of_their_mean_size": 12.5}}}, {"quantity": "¹¹⁵In's isotropic coupling at the metal with the most spin at charge +1, in MHz", "methods_and_checks": ["Plane-wave PAW DFT in VASP 6.6.1, with the potentials In_d, Ga_d_GW, Zn, O and H, at 450 eV, in a periodic amorphous cell of about 72 metal atoms, made self-consistent at the one k-point (¼, ¼, ¼). Each run begins with a rough one in PBEsol, which in a charged cell gives a BRMIX warning, as it starts from neutral atoms. Every run is a single point at a structure that r²SCAN relaxed in our DFT code, in a cell that a learned potential had quenched. A defect's structure is a minimum from a search about one site. It needn't be the lowest there, nor its charge the stable one. The cell has one defect for about 100 O, and a uniform background cancels any charge. Its O are matched to the perfect film's by the least movement, which also names any vacant site, and a distance from the defect is from the nearest of that site and its H. r²SCAN and LAK are meta-GGAs, and HSE06 is a screened hybrid. A hyperfine coupling, as ESR or ENDOR sees it, is between the cell's one unpaired electron and a nucleus, with the atoms at rest, scalar relativity and no spin–orbit coupling. It has an isotropic (Fermi contact) part and a dipolar one, and its principal values include both. The core's polarisation is included for O, and left out for the metals. The nuclear g-factors are 5.586 for ¹H, −0.758 for ¹⁷O, 1.231 for ¹¹⁵In, 1.344 for ⁶⁹Ga and 0.350 for ⁶⁷Zn, from PySCF's table. An atom's spin is that within its own sphere, so the atoms' spins add up to less than one, and H's small sphere holds only about 37% of a neutral H atom's. The spread is the share of the atoms over which the spin lies, by the participation ratio of their spins' sizes. The pattern's standard deviation is that in field of all the ESR lines together, resolved splittings included, from the couplings of all the cell's In, Ga and H, taken as those isotopes, over all directions, at a g of 2 and in a much greater field. It isn't one line's width, and where one nucleus gives most of it, ESR may see separate lines. In, Ga and Zn count as bonded to O within 2.65, 2.35 and 2.5 Å, and to H within 2.45, 2.2 and 2.25, and H to O within 1.3. Such a form is almost never the stable one, and many sites have none. Of about 2,100, 99% lay over the mean of the two neighbouring charges in HSE06, and a neutral H atom by 1.7 to 3.2 eV. In eight small radicals in r²SCAN, each element's largest principal values were on average within 3% of those of PySCF with all electrons. In another, whose spin lies in a p orbital of O, r²SCAN's isotropic part there was 50% too large, and HSE06's 4%. At a Zn with spin in its d shell, the core's term that is left out can exceed the isotropic coupling. In six defects' cells in r²SCAN, four k-points moved the largest isotropic coupling by at most 3%, though in three the gap closed, so a larger cell, which wasn't tried, might not hold the electron so. LAK's and HSE06's values are at r²SCAN's structure, and would differ at their own. No second code has repeated a film. Against the largest principal values at ten nuclei, of interstitial Zn in ZnSe, H in CaF₂, muonium in MgO and the radicals ZnH, GaO and InO, HSE06's median miss was 5%, with eight within 30%, which passes our bars of 15% and three quarters. r²SCAN's was 5%, and LAK's 6%. But the only Ga and In among them, in GaO and InO, were 46 and 68% too small in HSE06, 30 and 44% in r²SCAN, and 10 and 12% in LAK. We found no measured coupling of a vacancy, or in a film."], "members": [{"member": "cell 1, site 137, In 15 (4 O)", "note": "Its form is shallow in r²SCAN, and may ionise in a larger cell.", "r²SCAN": 3430.0, "LAK": 3705.0, "HSE06": 3795.0}, {"member": "cell 1, site 140, In 29 (4 O)", "note": "Its form is shallow in r²SCAN, and may ionise in a larger cell.", "r²SCAN": 3878.0, "LAK": 4144.0, "HSE06": 4301.0}, {"member": "cell 2, site 136, In 49 (4 O)", "note": "Its form is shallow in r²SCAN, and may ionise in a larger cell.", "r²SCAN": 2981.0, "LAK": 3120.0, "HSE06": 3314.0}, {"member": "cell 2, site 88, In 48 (3 O)", "r²SCAN": 3352.0, "LAK": 3474.0, "HSE06": 3637.0}, {"member": "cell 3, site 108, In 58 (5 O)", "note": "Its form is shallow in r²SCAN, and may ionise in a larger cell.", "r²SCAN": 1308.0, "LAK": 1298.0, "HSE06": 1432.0}, {"member": "cell 4, site 150, In 51 (3 O)", "r²SCAN": 2552.0, "LAK": 2628.0, "HSE06": 2742.0}, {"member": "cell 5, site 113, In 50 (4 O)", "note": "Its form is shallow in r²SCAN, and may ionise in a larger cell.", "r²SCAN": 2718.0, "LAK": 2920.0, "HSE06": 3065.0}, {"member": "cell 6, site 100, In 47 (4 O)", "note": "Its form is shallow in r²SCAN, and may ionise in a larger cell. Its form is a separate and much higher structure.", "r²SCAN": 1751.0, "LAK": 1861.0, "HSE06": 1954.0}, {"member": "cell 6, site 158, In 15 (5 O)", "note": "Its form is shallow in r²SCAN, and may ionise in a larger cell.", "r²SCAN": 2068.0, "LAK": 2054.0, "HSE06": 2336.0}, {"member": "cell 7, site 123, In 47 (4 O)", "note": "Its form is shallow in r²SCAN, and may ionise in a larger cell.", "r²SCAN": 4020.0, "LAK": 4254.0, "HSE06": 4497.0}], "agreement": {"margin": 10.0, "all methods": {"on_each_member's_sign": {"agree": 10, "disagree": 0}, "on_each_pair's_order": {"agree": 45, "disagree": 0}}, "LAK against r²SCAN": {"on_each_member's_sign": {"agree": 10, "disagree": 0}, "on_each_pair's_order": {"agree": 45, "disagree": 0}, "mean_difference": 140.0, "mean_absolute_difference_as_percent_of_the_mean_size": 5.2, "mean_absolute_difference_in_changes_between_members_as_percent_of_their_mean_size": 11.5}, "HSE06 against r²SCAN": {"on_each_member's_sign": {"agree": 10, "disagree": 0}, "on_each_pair's_order": {"agree": 45, "disagree": 0}, "mean_difference": 302.0, "mean_absolute_difference_as_percent_of_the_mean_size": 10.7, "mean_absolute_difference_in_changes_between_members_as_percent_of_their_mean_size": 12.1}}}]}